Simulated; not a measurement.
{"formula": "Nd(S2O7)(HSO4)", "space_group": "P2_1/c", "property": "refractive index and optical absorption", "method": {"name": "r²SCAN by independent particles, moved to HSE06's gap, without excitons, local fields, phonons or spin–orbit coupling", "program": "our DFT code", "known_error": "We have no test with 4f electrons held in the core, and in our tests on 54 other crystals with direct gaps over 1.2 eV, it missed the refractive index measured below the gap by 3% on average."}, "notes": ["The 4f electrons of Nd are held in the core, so every transition from or to them is missing, and the real crystal can absorb light below these onsets.", "The onsets share the error of HSE06's gap. In our tests on 19 crystals other than halides to which it gave over 6 eV, HSE06 missed the measured gap, mostly an edge of absorption, by 0.65 eV on average, and was usually too narrow.", "Coordinates of k are in the reciprocal axes of the conventional cell.", "The remaining notes are on the crystal's structure and ground state.", "Nd is calculated as trivalent, with its 4f electrons held in the core, so their moment and levels are left out. Its PAW file is pslibrary's, regenerated with an added f projector that was set by agreement with VASP.", "The gap in r²SCAN is usually too narrow, but the 4f levels that are left out, above all Pr's and Tb's, can really lie inside a wide gap, and make the real one narrower still."], "structure": {"cell": {"a": 8.575, "b": 10.596, "c": 11.906, "beta": 125.91}, "sites": [["Nd", "4e", 0.2427, 0.1719, 0.2248], ["H", "4e", 0.256, 0.5781, 0.3163], ["S", "4e", 0.1538, 0.0581, 0.8899], ["S", "4e", 0.2276, 0.688, 0.0816], ["S", "4e", 0.3541, 0.0601, 0.5745], ["O", "4e", 0.0372, 0.5012, 0.6827], ["O", "4e", 0.0907, 0.7299, 0.4696], ["O", "4e", 0.1512, 0.1625, 0.8095], ["O", "4e", 0.1725, 0.6458, 0.1686], ["O", "4e", 0.2208, 0.5642, 0.9957], ["O", "4e", 0.2318, 0.0938, 0.0316], ["O", "4e", 0.2527, 0.1321, 0.6161], ["O", "4e", 0.2971, 0.5422, 0.4071], ["O", "4e", 0.3559, 0.1183, 0.4656], ["O", "4e", 0.4239, 0.735, 0.1564], ["O", "4e", 0.4603, 0.5149, 0.8093]], "relaxed_in": "r²SCAN", "starting_structure": "a calculated one from the Materials Project"}, "values": {"refractive_index_at_long_wavelengths": 1.59, "electronic_permittivity": 2.53, "refractive_index_at_589_nm": 1.6, "refractive_index_at_589_nm_by_polarisation": {"along b": 1.6, "at 8° from a": 1.6, "nearly perpendicular to the ab plane": 1.61}, "birefringence_at_long_wavelengths": 0.012, "birefringence_at_589_nm": 0.012, "abbe_number": 72, "onset_of_direct_absorption_at_1_per_μm_eV": 7.59, "onset_above_band_gap_eV": 0.11, "onset_of_direct_absorption_at_10_per_μm_eV": 7.84, "direct_absorption_at_589_nm_per_μm": 0, "efficiency_of_an_ideal_solar_cell_0.5_μm_thick_by_direct_absorption_percent": 0.0}, "ground_state": {"method": "r²SCAN", "program": "our DFT code", "energy_above_hull_meV_per_atom": 0, "magnetic_order_without_4f_moments": "none"}, "notes_on_the_results": {"notes": ["Every transition is moved up by 1.24 eV, which makes the least direct gap 7.52 eV, as in HSE06. The band gap in HSE06 is 7.49 eV, and without phonons nothing is absorbed between the two.", "The transition across r²SCAN's least direct gap, at a point near k = (0, 0, 0.22), is weak: its Kane energy 2|p|²/m is 0.05 eV, as a mean over polarisations. The first transition at that point whose mean Kane energy is 1 eV or more lies 1.18 eV higher.", "Some polarisation reaches 1 per μm at 7.56 eV, and at 7.65 eV all of them do, a spread of 0.09 eV. The first polarisation lies at 20° from c and the last nearly perpendicular to the bc plane, 65° apart.", "Up to 15 eV, the mean ε₂, smoothed by 0.1 eV, has peaks of 0.80 at 8.1 eV and 3.4 at 11.5 eV."]}, "run_times": {"this_property": ["Our DFT code, HSE06 single point with band energies (64 atoms, 8 k-points, bands at 7 k-points): 9.0 min on 32 vCPUs (AMD EPYC).", "Our DFT code, r²SCAN single point with independent-particle optics (64 atoms, 24 k-points, 413 bands, k·p interpolation between the k-points): 2.2 min on 16 vCPUs (AMD EPYC).", "Our DFT code, r²SCAN single point with independent-particle optics (64 atoms, 24 k-points, 1 k-point for the optics, 149 empty bands): 52 s on 16 vCPUs (AMD EPYC).", "Together these used 5.6 vCPU-hours."]}}